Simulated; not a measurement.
{"formula": "Rb4FeSbCl12", "space_group": "P4/mmm", "property": "electric field gradients and quadrupole couplings", "method": {"name": "r²SCAN+U+rVV10 (U = 2.5 eV on Fe)", "program": "dft", "known_error": "In our tests on 74 crystals, none a known magnet or with a U, 83 quadrupole couplings lay typically 10% from the measured ones, but small ones can be far off, and in four salts with nearly degenerate d orbitals Fe's Mössbauer splittings were mostly 1.6 to 3 times too large."}, "notes": ["The gradients are for atoms at rest. Vzz is the tensor's principal value of largest size. A coupling is the size of eQVzz/h, for the isotope's tabulated quadrupole moment Q (Stone, IAEA, INDC(NDS)-0833, 2021). A site's number counts its element's sites in the structure's order.", "Spin–orbit coupling is left out, which can move the gradients at and beside Sb. In our tests it moved some heavy elements' by next to nothing, and Bi's in Bi₂Se₃ by over half.", "The gradients are those of the magnetic state, whose order, uneven filling of the orbitals or slight distortion can give a site a gradient or an asymmetry that the structure's symmetry forbids. Where it makes a site's atoms differ, the largest is given. An NQR line leaves out the hyperfine field of that order, which would split it.", "The remaining notes are on the crystal's structure and ground state.", "In our tests on five chlorides and bromides, the gap in r²SCAN with a U was up to 1.5 eV too narrow.", "r²SCAN+U+rVV10 can choose the wrong magnetic order, or give one to a crystal that really has none."], "structure": {"cell": {"a": 7.035, "c": 9.914}, "sites": [["Rb", "4i", 0, 0.5, 0.2233], ["Fe", "1a", 0, 0, 0], ["Sb", "1d", 0.5, 0.5, 0.5], ["Cl", "2g", 0, 0, 0.2434], ["Cl", "2h", 0.5, 0.5, 0.2589], ["Cl", "4j", 0.2409, 0.2409, 0], ["Cl", "4k", 0.2596, 0.2596, 0.5]], "relaxed_in": "r²SCAN+U+rVV10 (U = 2.5 eV on Fe)", "starting_structure": "a calculated one from the Materials Project"}, "values": {"sites": {"Rb": {"Vzz_1e21_V_per_m2": -1.64, "asymmetry": 0.27, "isotope": "87Rb", "quadrupole_coupling_size_MHz": 5.3, "highest_NQR_line_MHz": 2.68}, "Fe": {"Vzz_1e21_V_per_m2": 0.59, "asymmetry": 0.0}, "Sb": {"Vzz_1e21_V_per_m2": -0.47, "asymmetry": 0.0, "isotope": "121Sb", "quadrupole_coupling_size_MHz": 6.15, "highest_NQR_line_MHz": 1.84}, "Cl1": {"Vzz_1e21_V_per_m2": 9.63, "asymmetry": 0.0, "Vzz_axis": "along c (towards a neighbouring Fe)", "isotope": "35Cl", "quadrupole_coupling_size_MHz": 19.0, "highest_NQR_line_MHz": 9.51}, "Cl2": {"Vzz_1e21_V_per_m2": 23.5, "asymmetry": 0.0, "Vzz_axis": "along c (towards a neighbouring Sb)", "isotope": "35Cl", "quadrupole_coupling_size_MHz": 46.5, "highest_NQR_line_MHz": 23.3}, "Cl3": {"Vzz_1e21_V_per_m2": 9.34, "asymmetry": 0.03, "Vzz_axis": "at right angles to c (towards a neighbouring Fe)", "isotope": "35Cl", "quadrupole_coupling_size_MHz": 18.5, "highest_NQR_line_MHz": 9.23}, "Cl4": {"Vzz_1e21_V_per_m2": 23.4, "asymmetry": 0.02, "Vzz_axis": "at right angles to c (towards a neighbouring Sb)", "isotope": "35Cl", "quadrupole_coupling_size_MHz": 46.2, "highest_NQR_line_MHz": 23.1}}}, "ground_state": {"method": "r²SCAN+U+rVV10", "program": "dft", "energy_above_hull_meV_per_atom": 0, "magnetic_order": "antiferromagnetic"}, "notes_on_the_results": {"notes": ["By Löwdin's projections, Cl1's p orbital along the axis of Vzz holds 1.79 electrons, and the two across it 1.94 each on average; Cl2's p orbital along the axis of Vzz holds 1.51 electrons, and the two across it 1.94 each on average; Cl4's p orbital along the axis of Vzz holds 1.52 electrons, and the two across it 1.94 each on average. These counts move charge from anions to cations, so they compare only between sites with like neighbours, and to about 0.03 electron. In our tests such counts followed large changes of a gradient, but not always those of about 10%."]}, "run_times": {"this_property": ["r²SCAN+U+rVV10 single point with electric field gradients (36 atoms, 4×4×4 k-mesh, spin-polarised): 37 s on 16 vCPUs (AMD EPYC).", "r²SCAN+U+rVV10 single point (36 atoms, 4×4×4 k-mesh, spin-polarised): 39 s on 16 vCPUs (AMD EPYC).", "Together these used 20 vCPU-minutes."]}}